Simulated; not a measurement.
{"formula": "Ag3PdBr8", "space_group": "R-3m", "property": "magnetic ground state among collinear orders", "method": {"name": "r²SCAN+rVV10", "program": "dft", "known_error": "On oxides and halides that come out as metals without a U in our tests, it told rightly whether a magnet has a net moment or is an antiferromagnet in 25 of 44, and gave moments to 32 of 38 that have no magnetic order. Its competing phases and elements may have used any of our builds. Put on one zero, their energies agreed within 0.13 meV per atom in nine of ten, but about one magnetic run in fifty ended in another state."}, "notes": ["The moments are spins alone, and a site's is that within a sphere whose radius is about 0.4 of its atom's shortest bond.", "A label such as Br1 counts that element's sites, in the structure's order.", "Without a U, r²SCAN+rVV10 can turn an insulating oxide or halide with moments into a metal.", "r²SCAN+rVV10 can give a metal moments that are too large, or that the real one lacks, and can choose the wrong order."], "caution": "Some of these results are doubtful; see the notes after them.", "structure": {"cell": {"a": 7.946, "c": 17.675}, "sites": [["Ag", "9d", 0.5, 0, 0.5], ["Pd", "3b", 0, 0, 0.5], ["Br", "6c", 0, 0, 0.2427], ["Br", "18h", 0.147, 0.853, 0.5849]], "relaxed_in": "r²SCAN+rVV10", "starting_structure": "a calculated one from the Alexandria database"}, "values": {"magnetic_order": "ferromagnetic", "kind_of_order_is_decided_in_this_method": false, "net_moment_μB_per_formula_unit": 1.66, "magnetisation_T": 0.06, "site_moments_μB": {"Ag": 0.15, "Pd": 0.17, "Br1": 0.21, "Br2": 0.06}, "spin_polarisation_at_fermi_level_percent": -52, "list_of_orders": [{"order": "parallel spins (0.1 μB on Pd)", "energy_meV_per_magnetic_atom": 0}, {"order": "no moments", "energy_meV_per_magnetic_atom": 11.4}]}, "ground_state": {"method": "r²SCAN+rVV10", "program": "dft", "energy_above_hull_meV_per_atom": 43}, "notes_on_the_results": {"notes": ["By their coarse meshes of k-points, the list's energies can be several meV off.", "The polarisation is averaged over about 0.1 eV, and is negative since it favours the minority spin.", "The crystal's relaxation began in space group C2/m with 12 atoms in the primitive cell, and ended within 0.03 Å of the higher symmetry of space group R-3m.", "The magnetic order is undecided, since a rougher run with opposed spins, which are slight within the atomic spheres, ended near or below parallel spins and wasn't followed up. The values are for the lowest of the other states.", "No state is clearly lower than this one, of those found from 12 collinear starts. The list's distances and energies, per Ag or Pd atom, are from rougher runs with fewer k-points, on the structure relaxed from parallel spins. With the two compared states relaxed and with the full k-points, the best other state lies 8.8 meV per Ag or Pd atom higher. One rougher run, whose opposed spins are slight within the atomic spheres, ended 0.5 meV per Ag or Pd atom above parallel spins, and isn't counted among the other states. So parallel spins may lead by less or not at all."]}}